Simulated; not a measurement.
{"formula": "TiO2", "space_group": "Pbcn", "property": "refractive index and optical absorption", "method": {"name": "r²SCAN by independent particles, moved to HSE06's gap, without excitons, local fields, phonons or spin–orbit coupling", "program": "dft", "known_error": "In our tests on 54 crystals with direct gaps over 1.2 eV, it missed the refractive index measured below the gap by 3% on average, while Abbe numbers were about a quarter too high, and absorption near the edge was often only half the measured."}, "notes": ["The onsets share the error of HSE06's gap. In our tests on 35 oxides of early transition metals to which it gave over 4 eV, HSE06's gap was always wider than the measured one, mostly an edge of absorption, by 1.0 eV on average.", "The remaining notes are on the crystal's structure and ground state.", "A real form can lie above another if it is made at high pressure or temperature. DFT can also misrank two forms, as r²SCAN puts rutile above anatase, and hcp Co above bcc.", "In a wide-gap oxide of Ti, V, Nb, Ta, Mo or W, the gap in r²SCAN is typically 0 to 15% below the measured edge of absorption, by our tests."], "values": {"refractive_index_at_long_wavelengths": 2.41, "electronic_permittivity": 5.81, "refractive_index_at_589_nm": 2.51, "refractive_index_at_589_nm_by_polarisation": {"along a": 2.6, "along b": 2.39, "along c": 2.54}, "birefringence_at_long_wavelengths": 0.171, "birefringence_at_589_nm": 0.204, "abbe_number": 19, "onset_of_direct_absorption_at_1_per_μm_eV": 4.26, "onset_above_band_gap_eV": 0.07, "onset_of_direct_absorption_at_10_per_μm_eV": 4.46, "direct_absorption_at_589_nm_per_μm": 0, "efficiency_of_an_ideal_solar_cell_0.5_μm_thick_by_direct_absorption_percent": 0.0}, "measured": ["The measured optical gap is about 3.18 eV, taken as an indirect gap, at an unstated temperature, by EELS and diffuse reflectance, on a nanocrystalline powder, taken here to be of the form with space group Pbcn (Gordeeva et al., Journal of Solid State Chemistry, 2023).", "A measured optical gap includes the effect of vibrations, which usually narrow it, by as much as 1 eV in the widest gaps. The exciton's binding lowers it too, and only some calculations include that. It can lie above a calculated one where the gap is indirect or forbidden, or where it is read from a Tauc plot, which depends on the kind of transition that is assumed.", "Measured on TiO2 (rutile, P42/mnm): electronic permittivity 7.37 (weighted mean over directions).", "Measured on TiO2 (rutile, P42/mnm): electronic permittivity 7 (single crystal, direction not clearly stated).", "Measured on TiO2 (anatase, I41/amd): refractive index 2.55 (visible).", "Measured on TiO2 (rutile, P42/mnm): refractive index 2.6158 (single crystal, at 589 nm, in the basal plane, natural crystal, relative to air).", "Measured on TiO2 (rutile, P42/mnm): refractive index 2.5 (at 266 nm, along c, 298 K, bulk).", "Measured on TiO2 (phase not stated): refractive index 2.72 (powder, at 589 nm, pigment).", "Measured on TiO2 (phase not stated): refractive index 2.454 (single crystal, at 1530 nm, in the basal plane).", "Measured on TiO2 (rutile, P42/mnm): refractive index 2.903 (at 589.3 nm, along c, 293 K).", "Measured on TiO2 (anatase, I41/amd): refractive index 2.49.", "Measured on TiO2 (phase not stated): refractive index 2.55 (single crystal, at 633 nm, in the basal plane).", "Measured on TiO2 (rutile, P42/mnm): refractive index 2.7 (at 1000 nm, along c).", "Measured on TiO2 (rutile, P42/mnm): size of the birefringence 0.287 (mean value).", "Measured on TiO2 (phase not stated): size of the birefringence 0.287 (single crystal)."], "structure": {"cell": {"a": 4.545, "b": 5.514, "c": 4.894}, "sites": [["Ti", "4c", 0, 0.1757, 0.25], ["O", "8d", 0.2289, 0.1182, 0.5809]], "relaxed_in": "r²SCAN", "starting_structure": "a measured one from the Crystallography Open Database"}, "ground_state": {"method": "r²SCAN", "program": "dft", "energy_above_hull_meV_per_atom": 8, "magnetic_order": "none"}, "notes_on_the_results": {"notes": ["Every transition is moved up by 1.18 eV, which makes the least direct gap 4.26 eV, as in HSE06. The band gap in HSE06 is 4.19 eV, and without phonons nothing is absorbed between the two.", "The transition across r²SCAN's least direct gap, at Γ, is weak: its Kane energy 2|p|²/m is 0.35 eV, as a mean over polarisations (1.0 along a, 0.00 along b and 0.00 along c). Several states lie at each end, and the Kane energy is summed over those at one end. The first transition at that point whose mean Kane energy is 1 eV or more lies 0.45 eV higher.", "Some polarisation reaches 1 per μm at 4.26 eV, and at 4.39 eV all of them do, a spread of 0.13 eV. By axis, it is first reached at 4.26 eV along a, 4.38 eV along b and 4.38 eV along c.", "Up to 11 eV, the mean ε₂, smoothed, has peaks of 11 at 5.6 eV and 7.4 at 9.0 eV.", "The remaining notes are on the crystal's structure and ground state.", "The crystal lies 8 meV per atom above another structure of this formula, a measured one (COD 7206075) in space group I4_1/amd."]}, "run_times": {"this_property": ["HSE06 single point with band energies (12 atoms, 54 k-points, bands at 4 k-points): 24 s on 16 vCPUs (AMD EPYC).", "r²SCAN single point with independent-particle optics, 2 runs (12 atoms, 150 k-points): 7 s (1 k-point for the optics, 38 empty bands) and 2.4 min (51 empty bands) on 4 vCPUs (AMD EPYC).", "Together these used 16 vCPU-minutes."]}}